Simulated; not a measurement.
{"formula": "C12H12CoN2O6V2", "space_group": "P-1", "property": "Bader charges", "method": {"name": "r²SCAN+rVV10, with Bader's analysis of the density", "program": "our DFT code", "known_error": "In our tests on over 100 crystals, our DFT code's and VASP's mean charges of an element differed by 0.01 e in the median, and by about 0.3 e at most, in perchlorates, where our DFT code's match a calculation with all the electrons."}, "notes": ["Sites are numbered by element in the order of the structure's list, and are given only where an element's atoms differ by 0.05 e or more.", "A Bader charge is not an oxidation state: in a salt it's usually smaller, and in an alloy it also counts how the atoms share the space.", "Our own script averages the atoms' charges, and gives any maximum of the density on a bond between two like atoms of a non-metal or metalloid to those atoms.", "The remaining notes are on the crystal's structure and ground state.", "Without a U, the gap in r²SCAN+rVV10 of a compound with moments on an open d shell can be several times too narrow.", "r²SCAN+rVV10 can choose the wrong magnetic order, or give one to a crystal that really has none."], "caution": "The crystal's structure or ground state is in some doubt; see the notes after the results.", "values": {"mean_charges_e": {"N": -1.33, "H": 0.07, "Co": 1.44, "V": 2.25, "C": 0.17, "O": -1.02}, "charges_of_unlike_sites_e": {"H1": 0.07, "H2": 0.1, "H3": 0.07, "H4": 0.1, "H5": 0.02, "H6": 0.02, "H7": 0.05, "H8": 0.07, "H9": 0.11, "H10": 0.06, "H11": 0.1, "H12": 0.07, "C1": 0.53, "C2": -0.03, "C3": -0.02, "C4": 0.52, "C5": 0.03, "C6": 0.0, "C7": -0.01, "C8": 0.03, "C9": 0.5, "C10": -0.03, "C11": 0.53, "C12": -0.03, "O1": -1.02, "O2": -1.01, "O3": -1.04, "O4": -1.09, "O5": -1.09, "O6": -0.88}, "mean_basin_volumes_Å3": {"N": 12.8, "H": 6.3, "Co": 10.2, "V": 7.8, "C": 10.1, "O": 17.5}}, "structure": {"cell": {"a": 8.235, "b": 8.358, "c": 10.983, "alpha": 93.42, "beta": 93.44, "gamma": 106}, "sites": [["N", "2i", 0.183, 0.4611, 0.2335], ["N", "2i", 0.1901, 0.2251, 0.8839], ["H", "2i", 0.0221, 0.2782, 0.6478], ["H", "2i", -0.004, 0.5584, 0.1618], ["H", "2i", 0.0383, 0.1194, 0.2848], ["H", "2i", 0.0377, 0.9476, 0.0961], ["H", "2i", 0.0384, 0.7055, 0.5981], ["H", "2i", 0.129, 0.9573, 0.4788], ["H", "2i", 0.2524, 0.7229, 0.6418], ["H", "2i", 0.3413, 0.9749, 0.5213], ["H", "2i", 0.3636, 0.3717, 0.323], ["H", "2i", 0.3657, 0.5356, 0.521], ["H", "2i", 0.4195, 0.3831, 0.8481], ["H", "2i", 0.4422, 0.2209, 0.655], ["Co", "2i", 0.1884, 0.3455, 0.0611], ["V", "2i", 0.2629, 0.7423, 0.9865], ["V", "2i", 0.4237, 0.0792, 0.1818], ["C", "2i", 0.0661, 0.0867, 0.8459], ["C", "2i", 0.0672, 0.9908, 0.7392], ["C", "2i", 0.0677, 0.6485, 0.35], ["C", "2i", 0.0766, 0.5567, 0.2432], ["C", "2i", 0.1673, 0.7461, 0.5693], ["C", "2i", 0.1736, 0.6456, 0.4533], ["C", "2i", 0.2035, 0.0361, 0.6668], ["C", "2i", 0.2141, 0.9339, 0.5522], ["C", "2i", 0.2832, 0.4543, 0.3329], ["C", "2i", 0.2823, 0.5445, 0.443], ["C", "2i", 0.3205, 0.2714, 0.8141], ["C", "2i", 0.3316, 0.181, 0.7063], ["O", "2i", 0.0563, 0.72, 0.9645], ["O", "2i", 0.2962, 0.5552, -0.0054], ["O", "2i", 0.3031, 0.1898, 0.1204], ["O", "2i", 0.3415, 0.8629, 0.1263], ["O", "2i", 0.3648, 0.8436, 0.8638], ["O", "2i", 0.4281, 0.1022, 0.3288]], "relaxed_in": "r²SCAN+rVV10", "starting_structure": "a measured one from the Crystallography Open Database"}, "ground_state": {"method": "r²SCAN+rVV10", "program": "our DFT code", "energy_above_hull_meV_per_atom": 154, "magnetic_order": "antiferromagnetic"}, "notes_on_the_results": {"notes": ["The basins leave out 2% of the cell, where the density is under 0.001 electrons per bohr³.", "The remaining notes are on the crystal's structure and ground state.", "Its volume ends 5% smaller than in the measured structure from which it began."]}, "run_times": {"this_property": ["Our DFT code, r²SCAN+rVV10 single point with Bader charges (70 atoms, 60 k-points, spin-polarised): 7.0 min on 16 vCPUs (AMD EPYC)."]}}